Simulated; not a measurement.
{"formula": "SrCl2·6H2O", "space_group": "P321", "property": "Seebeck coefficient against doping and temperature", "of": {"carriers": "holes"}, "method": {"name": "Boltzmann equation at a constant relaxation time, on r²SCAN's bands with spin–orbit coupling and without rVV10", "program": "The DFT code and BoltzTraP2 26.3.1", "known_error": "In our only tests with gaps over 1 eV in r²SCAN, on three oxides and TiCoSb, whose gaps reach 2.2 eV, it fell short of all 14 measured coefficients, typically by a third."}, "notes": ["BoltzTraP2 interpolated the bands from 80 k-points that symmetry leaves distinct, and misses further points near the edges by about 1 meV.", "Each mass is that of one parabolic band with as many holes and the same conductivity or Seebeck coefficient.", "While one sign of carrier conducts, the coefficient depends on how the relaxation time changes with energy, and not on its length. The second set of values has scattering in proportion to the density of states, which in doped crystals missed measurements by more, nearly always falling short, and sometimes had the wrong sign.", "Doping only moves the Fermi level in the static crystal's bands, which is crude at 10²¹ per cm³. Phonon drag and polarons are left out, and whether the crystal can be so doped or so heated isn't calculated.", "The remaining notes are on the crystal's structure and ground state.", "The gap in r²SCAN+rVV10 is typically 20 to 30% too narrow, by our tests."], "caution": "Some of these results are doubtful; see the notes after them.", "structure": {"cell": {"a": 7.886, "c": 4.013}, "sites": [["Sr", "1a", 0, 0, 0], ["O", "3e", 0.3245, 0, 0], ["O", "3f", 0.7768, 0, 0.5], ["H", "6g", 0.0981, 0.4472, 0.0998], ["H", "6g", 0.1129, 0.7576, 0.5185], ["Cl", "2d", "1/3", "2/3", 0.4273]], "relaxed_in": "r²SCAN+rVV10", "starting_structure": "a measured one from the Crystallography Open Database"}, "values": {"net_doping_per_cm3": [1e+18, 1e+19, 1e+20, 1e+21], "seebeck_coefficient_microvolt_per_K": {"300 K": [693, 495, 299, 119], "600 K": [762, 564, 366, 170], "900 K": [795, 596, 398, 200]}, "seebeck_coefficient_with_scattering_by_density_of_states_microvolt_per_K": {"300 K": [634, 436, 244, 83], "600 K": [724, 526, 328, 140], "900 K": [766, 567, 369, 173]}, "seebeck_coefficient_by_axis_microvolt_per_K": {"a": {"300 K": [649, 450, 254, 84], "600 K": [732, 534, 336, 149], "900 K": [798, 600, 403, 215]}, "c": {"300 K": [698, 499, 303, 121], "600 K": [764, 566, 368, 172], "900 K": [795, 596, 398, 199]}}, "conductivity_over_relaxation_time_1e18_per_ohm_m_s": {"300 K": [0.009, 0.09, 0.88, 7.5], "600 K": [0.0065, 0.065, 0.64, 5.7], "900 K": [0.0047, 0.047, 0.47, 4.2]}, "conductivity_over_relaxation_time_by_axis_1e18_per_ohm_m_s": {"a": {"300 K": [0.0012, 0.012, 0.11, 0.69], "600 K": [0.00064, 0.0063, 0.062, 0.48], "900 K": [0.00043, 0.0043, 0.042, 0.37]}, "c": {"300 K": [0.025, 0.25, 2.4, 21], "600 K": [0.018, 0.18, 1.8, 16], "900 K": [0.013, 0.13, 1.3, 12]}}, "fermi_level_below_the_valence_band_top_eV": {"300 K": [-0.15, -0.09, -0.03, 0.05], "600 K": [-0.35, -0.24, -0.11, 0.02], "900 K": [-0.58, -0.4, -0.22, -0.03]}, "conductivity_mass_in_electron_masses": {"300 K": [3.1, 3.1, 3.2, 3.8], "600 K": [4.4, 4.4, 4.4, 4.9], "900 K": [6.0, 6.0, 6.0, 6.6]}, "seebeck_mass_in_electron_masses": {"300 K": [4.7, 4.7, 4.7, 4.5], "600 K": [4.0, 4.0, 4.0, 3.7], "900 K": [3.4, 3.4, 3.4, 3.2]}, "highest_power_factor_over_relaxation_time_1e10_W_per_m_K2_s": {"300 K": 12, "600 K": 17, "900 K": 17}, "doping_at_that_power_factor_per_cm3": {"300 K": 5e+20, "600 K": 8e+20, "900 K": 1e+21}, "seebeck_coefficient_at_that_power_factor_microvolt_per_K": {"300 K": 166, "600 K": 186, "900 K": 200}, "gap_of_these_bands_eV": 5.61}, "ground_state": {"method": "r²SCAN+rVV10", "program": "dft", "energy_above_hull_meV_per_atom": 0, "magnetic_order": "none"}, "notes_on_the_results": {"notes": ["The bands have a gap of 5.61 eV, against a gap of 5.62 eV without spin–orbit coupling.", "Within 0.3 eV of their top, the valence bands have maxima at Γ (one valley), at K (2 valleys, 0.07 eV lower) and at L (3 valleys, 0.27 eV lower). Valleys with a barrier of under 15 meV between them count as one.", "The values without an axis are for grains of all orientations side by side. It can conduct under 5% as well in the plane of a and b as it does at best, so the coefficient there is of little use.", "The highest power factor is sought among the dopings of 10¹⁷ to 10²¹ per cm³ that give the coefficient the carriers' own sign, and leave the Fermi level within 0.5 eV of the gap. At 900 K it is still rising at one of those limits."]}, "run_times": {"this_property": ["r²SCAN single point, 2 runs (21 atoms): 9 s (45 k-points) and 10 s (243 k-points) on 4 vCPUs (AMD EPYC).", "r²SCAN single point with band energies (21 atoms, 45 k-points, bands at 54 k-points): 6 s on 16 vCPUs (AMD EPYC).", "r²SCAN single point with band energies (21 atoms, 45 k-points, bands at 3 k-points): 5 s on 4 vCPUs (AMD EPYC).", "r²SCAN+SOC single point with band energies, 3 runs (21 atoms, 45 k-points): from 13 s (bands at 11 k-points) to 27 s (bands at 31 k-points) on 16 vCPUs (Intel Xeon), summing to 66 s.", "BoltzTraP2, band interpolation and Boltzmann transport (21 atoms, 20 bands, 80 irreducible k-points): 6 s on 4 vCPUs (AMD EPYC).", "BoltzTraP2, band interpolation and search for valleys (21 atoms, 20 bands, 80 irreducible k-points): 2 s on 4 vCPUs (AMD EPYC).", "Together these used 21 vCPU-minutes."]}}